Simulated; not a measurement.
{"reaction": "[Zn(CH₂N₅)(H₂O)₅]⁺ + CH₂N₅⁻ ⇌ [Zn(CH₂N₅)₂(H₂O)₄] + H₂O", "what": "Binding of CH₂N₅⁻, to give Zn(II) with 2 × 5-aminotetrazolate, at a net charge of 0", "ligand": {"name": "5-aminotetrazolate", "as_a_neutral_molecule": "CH₃N₅", "SMILES_without_its_movable_protons,_and_with_its_donors_numbered": "Nc1[n-:1][n:2][n:3][n:4]1"}, "about": "An equilibrium in water at 25 °C and infinite dilution, of the sort that decides what wet etches, cleans and polishes dissolve and keep in solution. A complex here has one central atom, and is given in its lowest form found, with whatever number of bound waters that has. Ions and ligands are crossed to fill series, so many of these species would really precipitate, polymerise or react further, or form too slowly to be seen, and none of that is considered.", "series": ["Binding of CH₂N₅⁻, to give M(II) with 2 × 5-aminotetrazolate, at a net charge of 0", "Binding of L, with a charge of −1, to give Zn(II) with 2 × L, at a net charge of 0", "Binding of CH₂N₅⁻, to give Zn(II) with n × 5-aminotetrazolate, at a net charge of +2 − n"], "method": {"solvent": "There are two models of the water, both inside a continuum. The fuller one gives each solute 12 explicit outer waters, beyond any that are bound to its centre. The other has no outer waters. The continuum has no hydrogen bonds, and hydrates small or highly charged ions too weakly, so without outer waters a reaction that neutralises charge is often too favourable by many powers of ten.", "structures": "The learned potential OrbMol-v2, with a cheap continuum and corrections from DFT, searched the number of bound waters, the donors, the protons' places, the shape and the conformation. The lowest forms were then relaxed in B3LYP-D4 by PySCF, in C-PCM water with SMD's radii, with def2-SVP on H to F, def2-TZVP on heavier atoms (less the main groups' f functions), and diffuse functions on N, chalcogens and halogens. They were ranked by their free energy in ωB97M-V, the main method, less 8 kJ/mol for each bound water, which is our estimate of its gain from outer waters. The lowest was given outer waters, as were any close second and any likely form with one or two more bound waters, which may last only among outer ones. The lowest of those was then taken, by that method and the potential's vibrations, or by DFT's own where those were in doubt. It's used in every method. The model with no outer waters uses the form from which that cluster was begun, which needn't be its own lowest. Except under its clusters, a species is described below as it is with no outer waters.", "outer_waters": "The learned potential searched about 250 arrangements of the outer waters on that form, and B3LYP-D4 relaxed the whole of the likeliest cluster in which the solute keeps its protons and ligands. Its vibrations are from one-sided differences of DFT's forces, less the potential's estimate of their anharmonic error. A solute X has the chemical potential of X(H₂O)₁₂, less that of (H₂O)₁₂ at a twelfth of the liquid's concentration. One minimum so stands for the liquid's many arrangements. Bound waters may come off as it relaxes, which leaves more than 12 outer ones, and those further ones are subtracted at water's own chemical potential. The solute's conformation isn't searched again among the waters, so it may keep an inner hydrogen bond that they would really open. A free ligand, or an ion with only water's ligands, usually has the mean of two or three independent searches. Any CCSD(T) value with outer waters is ωB97M-V's, plus what CCSD(T) changes in the reaction without them, in which each proton is for this counted as H₃O⁺ less H₂O. There is none if a species has another form among the waters.", "free_energies": "All methods share the terms for nuclear motion: a rigid rotor with B3LYP-D4's unscaled harmonic vibrations, from differences of its forces, with Grimme's free-rotor entropy for modes under about 100 cm⁻¹. Small imaginary wavenumbers, which waters' nearly free turns often give, count as real. The terms include the spin's multiplicity and the symmetry number, which for a complex and its clusters is that of its donors on the nearest ideal polyhedron, halved if it's chiral and its ligand isn't. A linear complex has the whole molecule's, if that is larger. Other forms, conformers and orbital degeneracy aren't counted. Solutes are at 1 mol/L, and water is the pure liquid.", "energies": "Final energies are single points by PySCF, in the def2-TZVPD basis with density fitting, in SMD's continuum of water at 25 °C, with SMD18's radii for Br and I and at least 2 Å for each metal. Elements past Kr have def2's scalar-relativistic core potentials, and there is no other relativity, no spin–orbit coupling and no counterpoise correction. The second continuum is C-PCM, with 1.2 times the van der Waals radii (1.32 Å for H, and at least 2.4 Å for metals) and no surface tensions. The values in a vacuum are on the same structures. There most ions with two or more negative charges don't bind their last electrons, which only the basis holds in.", "water": "With outer waters, a water molecule's chemical potential is the step from (H₂O)₁₂ to (H₂O)₁₃, by the means of about 16 searches of each. Without them, it's that of one molecule in the continuum, at 55.34 mol/L.", "properties": "Charges, spins and Wiberg's bond orders are of ωB97M-V's orbitals in SMD, in intrinsic atomic orbitals that are built on the free atoms' Hartree–Fock orbitals. The frontier levels are that calculation's too, where the lowest empty one is often a diffuse state, and the dipole is about the centre of mass.", "tests": "Of 464 species that were searched again with twice the starts, 13 came out over 14 kJ/mol lower with outer waters, which is 2.5 powers of ten in a constant, and 13 as much higher. The largest fall was 25 kJ/mol. Of 925 searches of outer waters on ions that had several, 1 ended over 25 kJ/mol above their middle one, or the lower of two. Such a stray is left out, but wouldn't be noticed in a complex with a ligand, which nearly always has only one. In 189 reactions with no outer waters, ωB97M-V/def2-QZVPPD was 2.9 kJ/mol from the main method on average (4.2% of their free energies' mean size). In 189 reactions with no outer waters, ωB97M-V by Psi4 was 0.9 kJ/mol from the main method on average (1.3% of their free energies' mean size).", "runs": "The runs below include those on rival forms, whose warnings needn't apply to the forms that are used."}, "free_energy's_parts_kJ_per_mol": {"ωB97M-V energy in a vacuum": -499.1, "ωB97M-V SMD solvation": 440.3, "B3LYP-D4 nuclear motion, with spin and symmetry": 32.5, "total with no outer waters": -26.2, "ωB97M-V change to the model with outer waters": 9.4, "total with 12 outer waters": -16.9}, "species": [{"species": "[Zn(CH₂N₅)(H₂O)₅]⁺", "spin": "singlet", "coordination_number": 6, "shape": "octahedral", "opposite_each_other": ["H₂O and H₂O", "H₂O and H₂O", "H₂O and ring N (like atom 1) of CH₂N₅"], "bonds_to_the_centre": [{"donor": "ring N (like atom 1) of CH₂N₅", "B3LYP-D4_lengths_Å": [2.068], "ωB97M-V_bond_orders": [0.18]}, {"donor": "H₂O", "B3LYP-D4_lengths_Å": [2.122, 2.15, 2.154, 2.177, 2.182], "ωB97M-V_bond_orders": [0.12, 0.1, 0.1, 0.1, 0.09]}], "ωB97M-V_charges_e": {"Zn": 1.56, "CH₂N₅": -0.78, "H₂O, on average": 0.04}, "most_positive_proton": {"on": "O", "ωB97M-V_charge_e": 0.435, "B3LYP-D4_bond_length_Å": 0.971}, "ωB97M-V_levels_eV": {"highest filled": -9.413, "lowest empty": 0.454}, "ωB97M-V_dipole_D": 15.72, "ωB97M-V_SMD_solvation_energy_kJ_per_mol": -383.2, "B3LYP-D4_zero_point_energy_kJ_per_mol": 462.7, "symmetry_number": 4, "searched": {"relaxations by the learned potential": 660, "constitutions ranked by DFT": 86, "forms that DFT began to relax": 11}, "other_forms": [{"form": "[Zn(CH₂N₅)(H₂O)₄]⁺", "spin": "singlet", "shape": "trigonal bipyramidal", "donors": {"ring N (like atom 1) of CH₂N₅": 1, "H₂O": 4}}, {"form": "[Zn(CH₂N₅)(H₂O)₃]⁺", "spin": "singlet", "shape": "tetrahedral", "donors": {"ring N (like atom 1) of CH₂N₅": 1, "H₂O": 3}}], "its_clusters_with_outer_waters": [{"hydrogen_bonds_given_to_the_outer_waters": 8, "hydrogen_bonds_taken_from_them": 6, "ωB97M-V_charge_on_them_e": 0.13, "B3LYP-D4_bonds_to_the_centre_Å": {"ring N (like atom 1) of CH₂N₅": [2.093], "H₂O": [2.085, 2.145, 2.178, 2.184, 2.274]}, "ωB97M-V_chemical_potential_less_that_with_no_outer_waters_kJ_per_mol": -7.1}]}, {"species": "CH₂N₅⁻", "spin": "singlet", "most_positive_proton": {"on": "N", "ωB97M-V_charge_e": 0.323, "B3LYP-D4_bond_length_Å": 1.018}, "ωB97M-V_most_negative_donor's_charge_e": -0.46, "ωB97M-V_levels_eV": {"highest filled": -8.246, "lowest empty": 1.527}, "ωB97M-V_dipole_D": 6.86, "ωB97M-V_SMD_solvation_energy_kJ_per_mol": -283.6, "B3LYP-D4_zero_point_energy_kJ_per_mol": 131.9, "symmetry_number": 1, "searched": {"relaxations by the learned potential": 176, "constitutions ranked by DFT": 1, "forms that DFT began to relax": 3}, "its_clusters_with_outer_waters": [{"hydrogen_bonds_given_to_the_outer_waters": 1, "hydrogen_bonds_taken_from_them": 5, "ωB97M-V_charge_on_them_e": -0.41, "ωB97M-V_chemical_potential_less_that_with_no_outer_waters_kJ_per_mol": 4.0}, {"hydrogen_bonds_given_to_the_outer_waters": 1, "hydrogen_bonds_taken_from_them": 6, "ωB97M-V_charge_on_them_e": -0.39, "ωB97M-V_chemical_potential_less_that_with_no_outer_waters_kJ_per_mol": 0.6}, {"hydrogen_bonds_given_to_the_outer_waters": 2, "hydrogen_bonds_taken_from_them": 6, "ωB97M-V_charge_on_them_e": -0.38, "ωB97M-V_chemical_potential_less_that_with_no_outer_waters_kJ_per_mol": 3.7}]}, {"species": "[Zn(CH₂N₅)₂(H₂O)₄]", "spin": "singlet", "coordination_number": 6, "shape": "octahedral", "opposite_each_other": ["H₂O and H₂O", "H₂O and ring N (like atom 1) of CH₂N₅", "H₂O and ring N (like atom 1) of CH₂N₅"], "bonds_to_the_centre": [{"donor": "ring N (like atom 1) of CH₂N₅", "B3LYP-D4_lengths_Å": [2.074, 2.079], "ωB97M-V_bond_orders": [0.17, 0.16]}, {"donor": "H₂O", "B3LYP-D4_lengths_Å": [2.183, 2.205, 2.21, 2.217], "ωB97M-V_bond_orders": [0.1, 0.09, 0.09, 0.09]}], "ωB97M-V_charges_e": {"Zn": 1.54, "CH₂N₅, on average": -0.81, "H₂O, on average": 0.02}, "most_positive_proton": {"on": "O", "ωB97M-V_charge_e": 0.427, "B3LYP-D4_bond_length_Å": 0.971}, "ωB97M-V_levels_eV": {"highest filled": -8.892, "lowest empty": 0.539}, "ωB97M-V_dipole_D": 12.01, "ωB97M-V_SMD_solvation_energy_kJ_per_mol": -195.6, "B3LYP-D4_zero_point_energy_kJ_per_mol": 540.5, "symmetry_number": 2, "searched": {"relaxations by the learned potential": 308, "constitutions ranked by DFT": 32, "forms that DFT began to relax": 9}, "other_forms": [{"form": "[Zn(CH₂N₅)₂(H₂O)₃]", "spin": "singlet", "shape": "trigonal bipyramidal", "donors": {"ring N (like atom 1) of CH₂N₅": 2, "H₂O": 3}}, {"form": "[Zn(CH₂N₅)₂(H₂O)₂]", "spin": "singlet", "shape": "tetrahedral", "donors": {"ring N (like atom 1) of CH₂N₅": 2, "H₂O": 2}}], "B3LYP-D4_harmonic_wavenumbers_cm⁻¹": "35 39 48 59 76 88 96 100 110 122 132 145 154 168 172 183 189 208 236 250 261 275 292 306 317 342 354 381 400 425 446 454 472 514 534 541 665 671 711 720 741 746 752 781 806 833 865 1053 1054 1106 1131 1138 1151 1161 1167 1192 1197 1308 1333 1482 1486 1544 1556 1575 1583 1584 1601 1606 1616 3365 3414 3417 3534 3578 3606 3631 3752 3799 3801 3807 3830", "B3LYP-D4_atoms_Å": "Zn 0.000 0.000 0.000; N -0.056 2.002 3.013; C -0.704 2.451 1.884; N -0.685 1.830 0.695; N -1.494 2.561 -0.104; N -1.973 3.556 0.573; N -1.499 3.527 1.833; H -0.022 2.689 3.762; H 0.858 1.588 2.839; N -0.680 -1.114 3.257; C 0.615 -1.300 2.785; N 1.037 -0.790 1.619; N 2.320 -1.180 1.493; N 2.638 -1.906 2.523; N 1.591 -2.001 3.365; H -0.856 -1.637 4.114; H -0.877 -0.118 3.412; O -1.848 -1.005 0.678; O -0.893 0.618 -1.894; O 1.993 0.665 -0.672; O 0.352 -1.871 -1.137; H -1.680 -1.207 1.633; H -1.949 -1.870 0.250; H -1.586 0.022 -2.219; H -1.357 1.440 -1.602; H 2.189 0.500 -1.607; H 2.587 0.071 -0.170; H 0.506 -1.719 -2.083; H 1.134 -2.358 -0.831", "forms_compared_with_outer_waters": {"about": "Each is from its own search, and as DFT left it. Their free energies are by ωB97M-V and the learned potential's vibrations, and are unsure by about 10 kJ/mol. ", "forms": [{"form": "[Zn(CH₂N₅)₂(H₂O)₄]", "spin": "singlet", "shape": "octahedral", "donors": {"ring N (like atom 1) of CH₂N₅": 2, "H₂O": 4}, "free_energy_kJ_per_mol": 0}, {"form": "[Zn(CH₂N₅)₂(H₂O)₂]", "spin": "singlet", "shape": "tetrahedral", "donors": {"ring N (like atom 1) of CH₂N₅": 2, "H₂O": 2}, "free_energy_kJ_per_mol": 7}]}, "its_clusters_with_outer_waters": [{"hydrogen_bonds_given_to_the_outer_waters": 6, "hydrogen_bonds_taken_from_them": 7, "ωB97M-V_charge_on_them_e": -0.13, "B3LYP-D4_bonds_to_the_centre_Å": {"ring N (like atom 1) of CH₂N₅": [2.098, 2.108], "H₂O": [2.152, 2.154, 2.212, 2.286]}, "ωB97M-V_chemical_potential_less_that_with_no_outer_waters_kJ_per_mol": -4.0}], "the_first_cluster's_B3LYP-D4_atoms_Å": "Zn 0.000 0.000 0.000; N -0.246 1.444 3.344; C -0.644 2.175 2.259; N -0.521 1.781 0.978; N -1.094 2.752 0.241; N -1.545 3.669 1.029; N -1.288 3.352 2.307; H -0.282 1.949 4.236; H 0.629 0.930 3.218; N -1.953 -1.074 2.729; C -0.769 -1.769 2.507; N 0.112 -1.421 1.553; N 1.087 -2.334 1.622; N 0.805 -3.187 2.561; N -0.356 -2.865 3.148; H -2.555 -1.558 3.395; H -1.754 -0.127 3.076; O -2.234 -0.484 -0.023; O -0.255 1.210 -1.834; O 2.102 0.458 0.060; O 0.227 -1.579 -1.447; H -2.417 -0.702 0.926; H -2.370 -1.318 -0.500; H -0.917 0.864 -2.495; H -0.658 2.021 -1.452; H 2.359 0.943 -0.757; H 2.660 -0.362 0.052; H 1.119 -1.568 -1.890; H 0.155 -2.458 -1.044; O -4.046 0.918 -1.667; H -3.480 0.596 -0.935; H -4.202 1.879 -1.515; O 3.255 -4.016 3.604; H 2.341 -3.877 3.247; H 3.604 -4.778 3.117; O 2.709 -1.454 -2.530; H 3.162 -1.635 -1.682; H 2.745 -0.478 -2.629; O 2.653 0.563 2.869; H 3.252 -0.214 2.905; H 2.483 0.686 1.915; O -2.158 0.343 -3.523; H -2.923 0.595 -2.940; H -2.242 0.898 -4.312; O -1.798 4.866 4.536; H -2.755 4.878 4.689; H -1.672 4.349 3.689; O 2.368 1.349 -2.517; H 2.697 2.158 -2.937; H 1.386 1.437 -2.455; O 4.423 -1.655 2.799; H 5.298 -1.560 3.204; H 4.066 -2.518 3.130; O -4.706 3.594 -1.501; H -5.622 3.675 -1.195; H -4.207 4.287 -0.998; O 3.413 -1.922 0.192; H 2.581 -2.219 0.650; H 4.033 -1.798 0.942; O -3.303 5.474 -0.079; H -2.610 4.903 0.355; H -2.812 6.088 -0.645; O -0.430 2.949 5.971; H -0.975 3.662 5.557; H -1.033 2.496 6.579"}], "run_times": ["a search by a learned potential (OrbMol-v2, with a cheap continuum), with single points by B3LYP-D4 in C-PCM water in PySCF (24 atoms): 499 s on 16 vCPUs (AMD EPYC).", "relaxation of the likeliest forms by B3LYP-D4 in C-PCM water, in PySCF, 3 runs (18 to 24 atoms): 136 to 1,085 s each on 8 vCPUs (AMD EPYC, Intel Xeon).", "a search by a learned potential (OrbMol-v2, with a cheap continuum), with single points and forces by B3LYP-D4 in C-PCM water in PySCF, 3 runs (24 to 29 atoms): 523 to 1,038 s each on 16 vCPUs (AMD EPYC).", "a search by a learned potential (OrbMol-v2, with a cheap continuum), with single points by B3LYP-D4 in C-PCM water in PySCF, 2 runs (3 to 8 atoms): 18 to 96 s each on 8 vCPUs (AMD EPYC).", "relaxation of the likeliest forms by B3LYP-D4 in C-PCM water, in PySCF, 2 runs (3 to 8 atoms): 17 to 67 s each on 4 vCPUs (AMD EPYC).", "vibrations by B3LYP-D4 in C-PCM water, in PySCF, 2 runs (3 to 8 atoms): 5 to 66 s each on 4 vCPUs (AMD EPYC).", "def2-TZVPD single points in PySCF, in four functionals in SMD water, and in ωB97M-V also in C-PCM and a vacuum, 8 runs (3 to 24 atoms): 11 to 894 s each on 4 vCPUs (AMD EPYC, Intel Xeon).", "vibrations by B3LYP-D4 in C-PCM water, in PySCF, 5 runs (18 to 26 atoms): 408 to 1,644 s each on 16 vCPUs (AMD EPYC, Intel Xeon).", "a search of outer waters by a learned potential (OrbMol-v2, with a cheap continuum), 6 runs (44 to 65 atoms): 732 to 1,493 s each on 32 vCPUs (AMD EPYC, Intel Xeon).", "relaxation with outer waters by B3LYP-D4 in C-PCM water, in PySCF, 4 runs (44 to 60 atoms): 413 to 1,238 s each on 16 vCPUs (AMD EPYC, Intel Xeon).", "vibrations with outer waters by B3LYP-D4 in C-PCM water, in PySCF, 10 runs (44 to 65 atoms): 1,327 to 4,223 s each on 32 vCPUs (AMD EPYC, Intel Xeon).", "def2-TZVPD single points in PySCF, in three functionals in SMD water, 2 runs (60 to 62 atoms): 992 to 1,463 s each on 32 vCPUs (AMD EPYC, Intel Xeon).", "def2-TZVPD single points in PySCF, in three functionals in SMD water, 3 runs (44 atoms): 691 to 751 s each on 16 vCPUs (Intel Xeon).", "relaxation of the likeliest forms by B3LYP-D4 in C-PCM water, in PySCF (29 atoms): 787 s on 16 vCPUs (AMD EPYC).", "def2-TZVPD single points in PySCF, in four functionals in SMD water, and in ωB97M-V also in C-PCM and a vacuum, 4 runs (23 to 29 atoms): 726 to 1,321 s each on 8 vCPUs (AMD EPYC, Intel Xeon).", "vibrations by B3LYP-D4 in C-PCM water, in PySCF (29 atoms): 848 s on 32 vCPUs (AMD EPYC).", "relaxation with outer waters by B3LYP-D4 in C-PCM water, in PySCF, 2 runs (62 to 65 atoms): 955 to 1,557 s each on 32 vCPUs (AMD EPYC).", "def2-TZVPD single points in PySCF, in three functionals in SMD water (65 atoms): 974 s on 60 vCPUs (Intel Xeon)."]}